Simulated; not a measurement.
{"formula": "Ru2FeSn", "space_group": "Fm-3m", "property": "Bader charges", "method": {"name": "r²SCAN, with Bader's analysis of the density", "program": "our DFT code", "known_error": "In our tests on over 100 crystals, our DFT code's and VASP's mean charges of an element differed by 0.01 e in the median, and by about 0.3 e at most, in perchlorates, where our DFT code's match a calculation with all the electrons."}, "notes": ["A Bader charge is not an oxidation state: in a salt it's usually smaller, and in an alloy it also counts how the atoms share the space.", "Our own script averages the atoms' charges, and gives any maximum of the density on a bond between two like atoms of a non-metal or metalloid to those atoms.", "Electrons between the atoms, as in an electride, count as an atom's unless the density has a maximum there.", "The values leave out spin–orbit coupling.", "The remaining notes are on the crystal's structure and ground state.", "r²SCAN can give a metal moments that are too large, or that the real one lacks, and can choose the wrong order."], "values": {"mean_charges_e": {"Ru": -0.62, "Fe": 0.65, "Sn": 0.6}, "mean_basin_volumes_Å3": {"Ru": 16.9, "Fe": 10.7, "Sn": 14.7}}, "structure": {"cell": {"a": 6.184}, "sites": [["Ru", "8c", 0.25, 0.25, 0.25], ["Fe", "4a", 0, 0, 0], ["Sn", "4b", 0.5, 0.5, 0.5]], "relaxed_in": "r²SCAN", "starting_structure": "a measured one from the Crystallography Open Database"}, "ground_state": {"method": "r²SCAN", "program": "our DFT code", "energy_above_hull_meV_per_atom": 0, "magnetic_order": "ferromagnetic"}, "run_times": {"this_property": ["Our DFT code, r²SCAN single point with Bader charges (4 atoms, 15×15×15 k-mesh, spin-polarised): 43 s on 4 vCPUs (Intel Xeon)."]}}